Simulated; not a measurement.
{"formula": "K2Mg(CO3)2", "space_group": "R-3m", "property": "band gap", "method": {"name": "HSE06, without phonons or spin–orbit coupling, but for the values that name the coupling", "program": "dft"}, "values": {"band_gap_eV": 6.18, "gap_type": "direct", "valence_top_at": "Γ", "conduction_bottom_at": "Γ", "least_direct_gap_eV": 6.18, "band_gap_with_spin_orbit_eV": 6.18}, "structure": {"cell": {"a": 5.154, "c": 17.183}, "sites": [["K", "6c", 0, 0, 0.2103], ["Mg", "3a", 0, 0, 0], ["C", "6c", 0, 0, 0.404], ["O", "18h", 0.1443, 0.8557, 0.5947]], "relaxed_in": "r²SCAN", "starting_structure": "a calculated one from the Materials Project"}, "ground_state": {"method": "r²SCAN", "program": "dft", "energy_above_hull_meV_per_atom": 0, "band_gap_eV": 4.9, "magnetic_order": "none"}, "notes_on_the_results": {"notes": ["Spin–orbit coupling doesn't change the gap in r²SCAN on this structure, and so is taken not to change HSE06's.", "The remaining notes are on the crystal's structure and ground state.", "The crystal's relaxation began in space group C2/m with 11 atoms in the primitive cell, and ended within 0.03 Å of the higher symmetry of space group R-3m."], "on_the_method": {"known_error": "In our tests on 19 crystals other than halides to which it gave over 6 eV, HSE06 missed the measured gap, mostly an edge of absorption, by 0.65 eV on average, and was usually too narrow."}}, "run_times": {"this_property": ["HSE06 single point with band energies (11 atoms, 45 k-points, bands at 1 k-point): 13 s on 16 vCPUs (AMD EPYC).", "r²SCAN+SOC single point with band energies (11 atoms, 72 k-points, with a search for the band edges over many further k-points): 8 s on 16 vCPUs (AMD EPYC).", "Together these used 5.6 vCPU-minutes.", "Of these, the runs added for a study of the band edges with spin–orbit coupling (methods run: r²SCAN+SOC) used 2.1 vCPU-minutes.", "A calculation may also rest on runs that weren't added for it."]}}